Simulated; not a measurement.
{"material": "amorphous SiO₂/largely crystalline HfO₂ with an oxide layer of 50% P and 50% U", "family": "dipole layers between amorphous silica and largely crystalline hafnia", "design": {"dopant": "U", "codopant": "P", "share": 50}, "added_cations_1e14_per_cm2": {"P": 3.63, "U": 3.63}, "method": "Learned potentials made this structure. NEP89 quenched the two films, and PET-MAD relaxed them, and then, with every mass set to 25 u, melted the middle of the stack at 5000 K, held it at 3200 K for 4.5 ps, cooled it to 1400 K in 9 ps and then to 100 K, and relaxed it. r²SCAN at 500 eV (PAW, Γ point, dipole correction) then relaxed it for up to 12 steps, towards 0.12 eV/Å. Atoms tagged 0 stayed where the potentials put them, and those tagged 2 moved as one body. The undoped stacks' and crystalline oxides' values were calculated beforehand in the DFT code, with the same PAW files. A threshold shift is the vacuum step of a blank, which is the same stack with a layer of HfO₂, less this stack's. In trials with P alone, no chain of bonds joined the silica to the hafnia in 3 of 16 cells. The shift of such a cell is that of two separate faces with the oxide between them, and not of a bonded gate stack.", "check_against_measurements": "This method missed its check: for six elements, differences between mean shifts were 0.32 V off, where 0.25 was allowed and predicting no change gives 0.44. That supports a large change's direction, and not its size. The other quantities are unchecked. No measured shift was compared for P. No measured shift was compared for U.", "limits": "There is no silicon channel, gate metal or fixed charge, and the layer was put at the interface by hand. The potentials have no explicit long-range electrostatics. PET-MAD's energies favour large dipoles more than r²SCAN's do, so it probably exaggerates differences between layers. The slab's free faces can set its gap. The melt's height is fixed by an assumed volume for each oxide, which the added thickness mostly repeats.", "note": "This is one small glass. Its step scatters from glass to glass by 0.6 to 1.2 V, depending on the layer, so only the mean of many is a prediction. A state's shares are as the DFT code divides it among the atoms, and another division would give other shares.", "zero_of_the_shifts": "The blank only adds HfO₂ to HfO₂, which should shift nothing, yet its vacuum step lies 0.26 ± 0.05 V from that of the stack with no layer, for an unknown cause. So the zero of these shifts is unsure by about that much, and those from the blank were mostly more negative than the measured ones.", "threshold_shift_of_all_cells_V": {"mean": -0.467, "standard_error": 0.073, "cells": 119, "mean_from_the_stack_with_no_layer": -0.19}, "r2SCAN": {"vacuum_step_hafnia_less_silica_eV": -0.469, "slab_gap_eV": 1.383, "highest_filled_state_shares": {"O": 0.95, "Si": 0.0, "Hf": 0.05, "P": 0.0, "U": 0.0}, "lowest_empty_state_shares": {"O": 0.08, "Si": 0.0, "Hf": 0.0, "P": 0.0, "U": 0.91}, "threshold_shift_V": -0.298, "largest_force_left_eV_per_angstrom": 0.113, "dopants": {"P": {"effective_coordination_number": 3.91, "oxygen_bond_angstrom": 1.543, "share_of_its_oxygens_on_Si": 0.25, "share_of_its_oxygens_on_Hf": 0.5}, "U": {"effective_coordination_number": 3.15, "oxygen_bond_angstrom": 1.908, "share_of_its_oxygens_on_Si": 0.2, "share_of_its_oxygens_on_Hf": 0.47}}, "Si_O_Si_bridges": 43, "oxygens_on_one_Si": 10, "O_O_bonds": 0}, "structure_from_the_learned_potentials": {"cell_angstrom": [10.5, 10.5, 31.0], "elements": "O Si Si O O Si Si O O Si O O O O O O Si Si O O O O O Si O O O O O Si O O Si Si Si O O O O O Si O Si O O Si O Si O O O O O O Si Si Si O Si O Si O O O O O Si Si Si O O O O O Hf O O O O O Hf O Hf O Hf O O O O Hf O O O O O Hf O Hf Hf O Hf O O Hf Hf O O O O Hf O O Hf O O Hf Hf O Hf Hf O Hf Hf O O O Hf O O O O Hf O Hf O O Hf Hf O O O O O O O O O O P O O O O O O O O O O P O P O P O O O O U U U U O O", "tags": "100010010110110111110011000011111010011100101100100110011100101100100111222212212121221211222221122221211212112212211212111111212112211222111111111111111111111111111111111111", "positions_angstrom": [[1.778, 3.127, 14.758], [0.858, 0.258, 6.8], [0.683, 7.931, 6.452], [0.767, 7.976, 8.082], [5.81, 4.923, 12.261], [5.648, 7.048, 6.706], [1.409, 3.101, 6.865], [2.901, 6.614, 15.245], [6.904, 7.275, 5.654], [1.514, 9.075, 13.142], [10.5, 9.5, 12.69], [8.52, 2.298, 8.327], [3.62, 1.975, 13.087], [5.165, 0.221, 11.745], [2.857, 6.079, 8.172], [2.637, 10.12, 12.577], [3.296, 3.027, 14.277], [3.629, 0.8, 11.971], [10.016, 7.134, 10.999], [1.796, 8.494, 10.311], [10.346, 3.455, 6.606], [1.143, 9.414, 5.918], [8.045, 6.859, 14.562], [9.62, 10.185, 11.487], [4.306, 6.373, 6.05], [8.108, 4.556, 7.106], [7.948, 8.412, 7.739], [8.141, 2.042, 5.854], [7.984, 10.066, 11.683], [7.83, 2.731, 9.722], [7.009, 7.09, 11.123], [4.254, 2.725, 15.573], [5.592, 6.391, 11.463], [8.178, 8.204, 6.118], [6.599, 0.1, 10.945], [1.36, 10.481, 8.322], [1.685, 6.778, 5.924], [3.066, 1.453, 10.543], [6.326, 9.552, 9.721], [1.898, 5.908, 10.577], [8.206, 0.493, 6.408], [6.148, 6.028, 7.854], [3.548, 2.33, 16.987], [6.993, 0.261, 7.502], [9.02, 3.304, 10.634], [1.149, 7.21, 11.126], [1.627, 2.932, 8.452], [8.802, 3.104, 6.931], [10.042, 9.646, 9.996], [5.395, 8.51, 7.436], [6.852, 3.969, 9.357], [10.092, 1.206, 11.579], [4.556, 6.352, 10.236], [9.749, 0.4, 6.922], [2.838, 5.842, 6.578], [2.343, 2.813, 9.933], [8.544, 6.414, 10.903], [2.549, 3.564, 17.452], [6.639, 9.308, 8.171], [1.596, 1.596, 6.232], [10.235, 2.798, 11.574], [2.412, 4.269, 6.292], [3.766, 4.512, 13.65], [6.958, 1.572, 10.389], [9.667, 7.594, 5.928], [8.064, 9.692, 5.413], [3.213, 5.59, 9.682], [0.899, 9.18, 9.173], [7.376, 5.182, 8.423], [8.456, 5.97, 9.344], [10.131, 3.44, 13.026], [3.463, 3.998, 9.859], [4.734, 6.634, 23.776], [4.404, 8.384, 25.587], [3.255, 10.134, 25.161], [7.212, 4.884, 25.54], [3.414, 3.711, 20.292], [9.657, 8.387, 25.584], [7.255, 10.137, 23.581], [1.64, 8.802, 14.779], [0.591, 1.384, 24.054], [8.773, 7.722, 21.422], [5.848, 4.883, 24.062], [0.596, 6.264, 19.5], [3.258, 3.134, 25.158], [1.96, 4.889, 25.537], [4.715, 6.834, 12.853], [7.261, 6.628, 23.579], [3.075, 9.807, 18.408], [10.038, 1.52, 19.915], [4.731, 3.134, 23.768], [4.73, 10.137, 23.776], [9.982, 6.638, 23.771], [1.959, 1.384, 25.527], [9.656, 4.889, 25.587], [1.904, 10.001, 21.445], [1.539, 7.779, 17.078], [8.511, 6.634, 25.164], [5.846, 1.386, 24.066], [9.654, 1.38, 25.582], [8.51, 3.135, 25.169], [6.078, 8.508, 21.791], [2.006, 3.138, 23.574], [2.029, 2.96, 21.568], [4.952, 8.758, 19.852], [7.261, 3.135, 23.583], [10.48, 9.965, 16.586], [9.982, 3.138, 23.779], [0.703, 1.37, 21.891], [0.714, 2.968, 16.495], [9.976, 10.134, 23.766], [7.215, 8.384, 25.533], [7.685, 3.44, 21.518], [2.006, 10.131, 23.574], [2.01, 6.634, 23.574], [4.778, 2.001, 20.165], [7.132, 6.628, 21.352], [4.4, 1.389, 25.586], [10.278, 6.625, 17.53], [3.258, 6.633, 25.162], [6.357, 3.222, 19.937], [7.214, 10.409, 21.377], [1.897, 4.654, 19.076], [0.819, 10.371, 19.76], [3.208, 1.251, 21.25], [3.382, 8.856, 20.926], [0.597, 4.888, 24.06], [8.785, 5.143, 21.715], [1.963, 8.386, 25.531], [8.56, 1.436, 21.443], [0.782, 8.355, 21.946], [8.509, 10.134, 25.163], [7.212, 1.388, 25.542], [10.366, 6.552, 21.394], [5.716, 0.088, 19.929], [4.402, 4.88, 25.581], [0.595, 8.388, 24.056], [5.844, 8.385, 24.062], [7.688, 5.575, 19.505], [6.03, 1.467, 21.94], [0.372, 4.69, 17.608], [6.224, 4.856, 22.001], [8.845, 3.195, 19.633], [1.642, 7.534, 12.622], [5.739, 8.509, 15.152], [5.236, 6.587, 20.026], [8.562, 5.408, 12.155], [1.174, 3.184, 10.97], [4.797, 6.324, 18.548], [9.509, 3.717, 15.661], [5.614, 5.315, 17.751], [0.046, 1.666, 17.881], [0.99, 4.828, 21.924], [3.32, 5.998, 18.577], [8.297, 6.229, 17.029], [2.35, 1.274, 16.592], [4.486, 1.912, 18.195], [0.293, 6.653, 15.453], [7.26, 2.886, 17.085], [4.991, 5.422, 13.543], [8.48, 10.363, 19.437], [8.225, 9.026, 18.659], [7.39, 3.21, 13.804], [1.681, 7.366, 15.532], [7.154, 8.322, 19.517], [7.683, 9.131, 17.233], [9.552, 8.241, 18.61], [0.931, 3.045, 19.901], [8.636, 4.518, 14.032], [7.536, 4.163, 18.28], [6.843, 7.365, 15.982], [1.423, 10.068, 17.622], [5.014, 7.727, 17.906], [5.792, 5.52, 14.805]]}, "structure_after_r2SCAN": {"cell_angstrom": [10.5, 10.5, 31.0], "elements": "O Si Si O O Si Si O O Si O O O O O O Si Si O O O O O Si O O O O O Si O O Si Si Si O O O O O Si O Si O O Si O Si O O O O O O Si Si Si O Si O Si O O O O O Si Si Si O O O O O Hf O O O O O Hf O Hf O Hf O O O O Hf O O O O O Hf O Hf Hf O Hf O O Hf Hf O O O O Hf O O Hf O O Hf Hf O Hf Hf O Hf Hf O O O Hf O O O O Hf O Hf O O Hf Hf O O O O O O O O O O P O O O O O O O O O O P O P O P O O O O U U U U O O", "tags": "100010010110110111110011000011111010011100101100100110011100101100100111222212212121221211222221122221211212112212211212111111212112211222111111111111111111111111111111111111", "positions_angstrom": [[1.929, 3.226, 14.663], [0.858, 0.258, 6.8], [0.683, 7.931, 6.452], [0.767, 7.976, 8.082], [5.914, 4.966, 12.149], [5.648, 7.048, 6.706], [1.409, 3.101, 6.865], [3.089, 6.708, 15.149], [6.904, 7.275, 5.654], [1.582, 9.128, 13.087], [10.55, 9.528, 12.69], [8.52, 2.298, 8.327], [3.717, 2.046, 12.994], [5.209, 0.231, 11.724], [2.857, 6.079, 8.172], [2.673, 10.184, 12.496], [3.448, 3.105, 14.191], [3.689, 0.844, 11.913], [10.069, 7.163, 10.931], [1.838, 8.503, 10.277], [10.346, 3.455, 6.606], [1.143, 9.414, 5.918], [8.235, 7.035, 14.432], [9.646, 10.23, 11.521], [4.306, 6.373, 6.05], [8.108, 4.556, 7.106], [7.948, 8.412, 7.739], [8.141, 2.042, 5.854], [8.014, 10.061, 11.697], [7.857, 2.75, 9.73], [7.066, 7.145, 11.025], [4.436, 2.814, 15.459], [5.658, 6.436, 11.38], [8.178, 8.204, 6.118], [6.645, 0.101, 10.946], [1.36, 10.481, 8.322], [1.685, 6.778, 5.924], [3.13, 1.463, 10.477], [6.36, 9.554, 9.724], [1.938, 5.909, 10.584], [8.206, 0.493, 6.408], [6.148, 6.028, 7.854], [3.755, 2.441, 16.89], [6.993, 0.261, 7.502], [9.062, 3.335, 10.619], [1.197, 7.228, 11.098], [1.627, 2.932, 8.452], [8.802, 3.104, 6.931], [10.081, 9.707, 10.025], [5.395, 8.51, 7.436], [6.852, 3.969, 9.357], [10.053, 1.264, 11.698], [4.583, 6.381, 10.188], [9.749, 0.4, 6.922], [2.838, 5.842, 6.578], [2.376, 2.816, 9.911], [8.593, 6.452, 10.851], [2.765, 3.689, 17.349], [6.639, 9.308, 8.171], [1.596, 1.596, 6.232], [10.264, 2.845, 11.587], [2.412, 4.269, 6.292], [3.933, 4.591, 13.596], [7.018, 1.57, 10.396], [9.667, 7.594, 5.928], [8.064, 9.692, 5.413], [3.239, 5.597, 9.673], [0.899, 9.18, 9.173], [7.376, 5.182, 8.423], [8.491, 5.954, 9.312], [10.206, 3.603, 12.997], [3.491, 4.008, 9.837], [5.076, 6.86, 23.666], [4.746, 8.61, 25.477], [3.598, 10.36, 25.051], [7.555, 5.11, 25.431], [3.689, 3.899, 20.149], [10.0, 8.613, 25.474], [7.598, 10.364, 23.472], [1.815, 8.887, 14.7], [0.934, 1.61, 23.945], [9.092, 7.928, 21.268], [6.191, 5.109, 23.953], [0.851, 6.45, 19.378], [3.601, 3.36, 25.049], [2.303, 5.116, 25.427], [4.86, 6.896, 12.795], [7.604, 6.854, 23.47], [3.271, 9.952, 18.309], [10.322, 1.722, 19.844], [5.074, 3.36, 23.658], [5.072, 10.363, 23.667], [10.325, 6.864, 23.662], [2.302, 1.61, 25.417], [9.999, 5.116, 25.478], [2.216, 10.217, 21.347], [1.75, 7.892, 16.983], [8.854, 6.86, 25.054], [6.189, 1.612, 23.956], [9.997, 1.606, 25.473], [8.852, 3.361, 25.06], [6.405, 8.726, 21.661], [2.348, 3.364, 23.465], [2.326, 3.181, 21.457], [5.236, 8.967, 19.744], [7.604, 3.361, 23.473], [10.726, 10.163, 16.428], [10.324, 3.364, 23.669], [1.012, 1.588, 21.784], [0.909, 3.112, 16.421], [10.318, 10.36, 23.656], [7.558, 8.61, 25.423], [7.976, 3.664, 21.409], [2.348, 10.357, 23.464], [2.353, 6.86, 23.465], [5.054, 2.185, 20.044], [7.454, 6.843, 21.222], [4.743, 1.615, 25.477], [10.507, 6.777, 17.463], [3.601, 6.859, 25.052], [6.609, 3.446, 19.815], [7.504, 10.632, 21.279], [2.163, 4.836, 18.957], [1.076, 10.562, 19.665], [3.511, 1.462, 21.152], [3.695, 9.07, 20.847], [0.939, 5.114, 23.95], [9.104, 5.343, 21.588], [2.305, 8.612, 25.422], [8.86, 1.638, 21.342], [1.099, 8.575, 21.831], [8.852, 10.36, 25.053], [7.555, 1.614, 25.432], [10.69, 6.768, 21.302], [6.001, 0.286, 19.82], [4.745, 5.106, 25.472], [0.938, 8.614, 23.946], [6.187, 8.612, 23.953], [7.984, 5.756, 19.373], [6.338, 1.698, 21.821], [0.608, 4.846, 17.502], [6.541, 5.078, 21.873], [9.098, 3.376, 19.505], [1.689, 7.578, 12.586], [5.982, 8.622, 15.028], [5.51, 6.787, 19.881], [8.609, 5.48, 12.128], [1.215, 3.148, 10.966], [5.054, 6.544, 18.413], [9.639, 3.867, 15.628], [5.899, 5.581, 17.579], [0.282, 1.814, 17.795], [1.323, 5.05, 21.791], [3.59, 6.173, 18.431], [8.522, 6.404, 16.881], [2.556, 1.386, 16.501], [4.703, 2.037, 18.089], [0.482, 6.754, 15.367], [7.352, 3.081, 16.986], [5.165, 5.481, 13.468], [8.732, 10.559, 19.301], [8.482, 9.232, 18.519], [7.572, 3.329, 13.728], [1.872, 7.457, 15.446], [7.434, 8.483, 19.363], [7.913, 9.321, 17.096], [9.828, 8.471, 18.432], [1.199, 3.245, 19.796], [8.737, 4.678, 14.036], [7.771, 4.333, 18.168], [7.066, 7.526, 15.906], [1.613, 10.205, 17.542], [5.236, 7.955, 17.778], [6.051, 5.578, 14.673]]}, "run_times": ["melt and quench of 2 cells with the learned potential PET-MAD, 64 runs (174 atoms): 2,369 to 5,615 s each on 4 vCPUs (AMD EPYC, Intel Xeon).", "r²SCAN relaxation, 128 runs (174 atoms): 483 to 8,116 s each on 16 vCPUs (AMD EPYC, Intel Xeon).", "HSE06 single point, 4 runs (174 atoms): 619 to 844 s each on 16 vCPUs (AMD EPYC)."]}